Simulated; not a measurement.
{"formula": "YAgSe2", "space_group": "P2_12_12_1", "property": "point defect", "of": {"defect": "Ag on Y's site"}, "method": {"name": "DD-RSH-CAM supercell at one k-point, with the atoms held where r²SCAN left them after a search in PBEsol, and corrected for its size", "program": "VASP 6.6.1, with our DFT code for the band gap and the permittivities, and pydefect 0.10.1 for the correction"}, "notes": ["Charges from +2 to −4 were calculated, in a supercell of 64 atoms whose images lie 10.9 Å apart. There, at one mean-value k-point, away from Γ, VASP relaxed 29 defect structures with PBEsol, and then, with r²SCAN, the best at each charge that the defect held. A relaxation stops, often at its first step in the second functional, once it is predicted to gain under 4 meV more in the first or 8 meV in the second, and that gain is counted. One that runs out of steps may have up to 50 meV left. The size correction (after Kumagai and Oba) uses a static permittivity of 14.6 to 17.3 by axis.", "The remaining notes are on the crystal's structure and ground state.", "A real form can lie above another if it is made at high pressure or temperature. DFT can also misrank two forms, as r²SCAN puts rutile above anatase, and hcp Co above bcc.", "r²SCAN puts Cu's and Ag's filled d levels too high, so such a compound's gap is typically 0.6 to 1.1 eV too narrow, and can close."], "values": {"stable_charges": null, "transition_levels": null}, "structure": {"cell": {"a": 4.243, "b": 6.821, "c": 13.787}, "sites": [["Ag", "4a", 0.005, 0.2051, 0.3743], ["Y", "4a", 0.2302, 0.7055, 0.3725], ["Se", "4a", 0.2305, 0.5905, 0.7262], ["Se", "4a", 0.2349, 0.991, 0.5258]], "relaxed_in": "r²SCAN", "starting_structure": "a calculated one from the Materials Project"}, "ground_state": {"method": "r²SCAN", "program": "our DFT code", "energy_above_hull_meV_per_atom": 10, "magnetic_order": "none"}, "notes_on_the_results": {"notes": ["VASP then ran DD-RSH-CAM on five of the defect's structures and on the perfect cell, with the atoms held. Those are the states that were stable in r²SCAN or might become so, with any other spin that lay lowest in PBEsol but that neither of the two could hold, and the hybrid hasn't tested any other charge. The valence-band top is the perfect cell's highest level, moved by r²SCAN's step from its k-point to the true top, and the gap of 2.3 eV is DD-RSH-CAM's by our DFT code. DD-RSH-CAM's share of exact exchange falls from 100% at short range to 13% at long range, which is the inverse of the crystal's electronic permittivity, and is half way between at 0.4 Å.", "Its levels in DD-RSH-CAM aren't settled, since at a charge of +1, 0 and −1 a carrier has a wide orbital, which in so small a cell gains up to 0.2 eV too much by exchange with itself.", "Counting from the valence-band top, the study from r²SCAN's energies, in HSE06's gap of 2.1 eV, has (0/−1) not settled; (−1/−2) at 0.20 eV. That puts (−1/−2) 1.85 eV below HSE06's conduction-band bottom.", "These further numbers aren't settled. By DD-RSH-CAM's own states, at +2, +1, 0, −1 and −2, (+1/0) lies 0.08 eV above the valence-band top, (0/−1) lies 0.12 eV above the valence-band top and (−1/−2) lies 0.41 eV above the valence-band top. The energy of so spread a hole depends on the cell. At its one k-point, the perfect crystal's highest filled level lies 0.26 eV below the valence-band top, and the hole gains up to 0.20 eV by exchange with itself.", "The remaining notes are on the crystal's structure and ground state.", "The crystal lies 10 meV per atom above another structure of this formula, one built by analogy with a form of YAgTe₂, in space group P-42_1m."], "on_the_method": {"known_error": "This sort of defect wasn't checked systematically, but donors' levels deeper than 0.1 eV were 0.4 eV from measured ones on average, and anion vacancies' 0.2 eV."}}, "run_times": {"this_property": ["Our DFT code, r²SCAN DFPT permittivity and Born charges with their ground state (16 atoms, 48 k-points, further k-points of its own for the field's response): 81 s on 16 vCPUs (AMD EPYC).", "Our DFT code, RPA@r²SCAN dielectric matrix at one q-point with its ground state (16 atoms, 2 k-points, 1,664 empty bands, 150 eV screening cutoff): 60 s on 16 vCPUs (AMD EPYC).", "Our DFT code, DD-RSH-CAM single point (16 atoms, 24 k-points): 3.5 min on 16 vCPUs (AMD EPYC).", "Our DFT code, DD-RSH-CAM's screened stand-in single point with band energies (16 atoms, 24 k-points, bands at 2 k-points): 4.1 min on 16 vCPUs (AMD EPYC).", "Our DFT code, r²SCAN single point (16 atoms, 24 k-points): 18 s on 4 vCPUs (AMD EPYC).", "Our DFT code, HSE06 single point with band energies (16 atoms, 24 k-points, bands at 2 k-points): 3.4 min on 16 vCPUs (AMD EPYC).", "Our DFT code, r²SCAN single point with band energies (16 atoms, 64 k-points, bands at 4 k-points): 32 s on 4 vCPUs (AMD EPYC).", "Our DFT code, r²SCAN DFPT Γ-point phonons, permittivity and Born charges with their ground state (16 atoms, 48 k-points, further k-points of its own for the field's response): 3.0 min on 16 vCPUs (AMD EPYC).", "pydefect, finite-size charge corrections, 33 runs: 2 to 3 s each on 4 vCPUs (AMD EPYC), summing to 82 s.", "Its runs, timed or not, include those on the perfect crystal, and the semilocal search for the defect's structures."]}}